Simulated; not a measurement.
{"formula": "La4N2Se3", "space_group": "C2/c", "property": "point defect", "of": {"defect": "interstitial H"}, "method": {"name": "r²SCAN+rVV10 supercell at one k-point, searched from several starting structures in PBEsol, corrected for its size, and set against HSE06's band edges", "program": "VASP 6.6.1, with our DFT code for the band edges and the permittivity, and pydefect 0.10.1 for the correction", "known_error": "Hydrogen's levels were 0.07 eV from measured ones on average in eight semiconductors; formation energies were 0.5 eV off for Schottky and Frenkel pairs, nearly all in halides, and a like calculation of neutral oxygen vacancies was 0.8 eV off."}, "notes": ["Charges from +1 to −1 were calculated, in a supercell of 54 atoms whose images lie 10.3 Å apart. There, at one mean-value k-point, away from Γ, VASP relaxed eleven defect structures with PBEsol, and then, with r²SCAN+rVV10, the best at each charge that the defect held. A relaxation stops, often at its first step in the second functional, once it is predicted to gain under 4 meV more in the first or 8 meV in the second, and that gain is counted. One that runs out of steps may have up to 50 meV left. The size correction (after Kumagai and Oba) uses a static permittivity of 15 to 23 by axis.", "Only its likeliest places were calculated, so a lower one may have been missed. Only the nearest neighbours are listed, so longer bonds may be left out.", "The remaining notes are on the crystal's structure and ground state.", "The gap in r²SCAN+rVV10 is typically 20 to 30% too narrow, by our tests."], "caution": "Some of these results are doubtful; see the notes after them.", "structure": {"cell": {"a": 13.347, "b": 10.342, "c": 6.57, "beta": 89.96}, "sites": [["La", "8f", 0.1255, 0.1816, 0.0295], ["La", "8f", 0.1647, 0.422, 0.5741], ["N", "8f", 0.2058, 0.3745, 0.9164], ["Se", "4e", 0, 0.4031, 0.25], ["Se", "8f", 0.1162, 0.1308, 0.5356]], "relaxed_in": "r²SCAN+rVV10", "starting_structure": "a calculated one from the Materials Project"}, "values": {"host_band_gap_eV": 2.39, "stable_charges": [1, -1], "transition_levels": [{"charges": "+1/-1", "above_valence_band_eV": 1.76, "below_conduction_band_eV": 0.63}], "formation_energy_with_fermi_level_at_valence_band_top_eV": {"+1": -0.98, "-1": 2.54}, "formation_energy_with_fermi_level_in_mid_gap_eV": 0.21, "growth_for_these_energies": {"favours_the_defect": "most", "chemical_potentials_from_elements_at_0_K_eV": {"H": -0.71}, "in_equilibrium_with": ["H₂ gas at 1000 K and 1 bar"]}}, "ground_state": {"method": "r²SCAN+rVV10", "program": "our DFT code", "energy_above_hull_meV_per_atom": 0, "magnetic_order": "none"}, "notes_on_the_results": {"notes": ["Aligned by the mean electrostatic potential, HSE06's valence-band top lies 0.33 eV below r²SCAN+rVV10's, and its conduction-band bottom 0.18 eV above r²SCAN+rVV10's, whose gap is 1.88 eV with the supercell's settings. Unless it is said below, a deep level stays put while those edges move, so its depth changes by that edge's shift.", "The level (+1/−1) takes more than one electron at once (negative U), and there the charge 0 lies 0.59 eV higher by a hydrogen-like estimate.", "At a charge of +1, it has 1 N at 1.04 Å. At a charge of −1, it has 4 La at 2.53 to 2.72 Å, 3 Se at 3.00 to 3.05 Å and 2 N at 3.03 Å.", "Much of the conduction-band bottom lies on La, whose 4f levels r²SCAN+rVV10 misplaces, so the defect's levels are less sure than usual.", "H₂ is taken as no richer than at 1000 K and 1 bar, and all else is at 0 K. With the Fermi level less than 0.98 eV above the valence-band top its energy is below zero, so it would form until it had pushed the Fermi level back.", "Another form of this crystal is 2 meV per atom lower, so this one may be unstable to a distortion that this supercell can't hold."]}, "run_times": {"this_property": ["Our DFT code, r²SCAN single point (18 atoms, 24 k-points): 17 s on 4 vCPUs (AMD EPYC).", "Our DFT code, r²SCAN single point (18 atoms, 90 k-points): 15 s on 16 vCPUs (AMD EPYC).", "Our DFT code, r²SCAN single point with band energies, 3 runs (18 atoms, 24 k-points): from 12 s (bands at 63 k-points) to 19 s (bands at 66 k-points) on 16 vCPUs, summing to 46 s.", "Our DFT code, r²SCAN single point with band energies (18 atoms, 24 k-points, bands at 15 k-points): 21 s on 4 vCPUs (AMD EPYC).", "Our DFT code, HSE06 single point with band energies (18 atoms, 36 k-points, bands at 5 k-points): 4.5 min on 32 vCPUs (AMD EPYC).", "Our DFT code, r²SCAN single point with band energies (18 atoms, 50 k-points, bands at 4 k-points): 31 s on 4 vCPUs (AMD EPYC).", "Our DFT code, r²SCAN DFPT Γ-point phonons, permittivity and Born charges with their ground state (18 atoms, 32 k-points, further k-points of its own for the field's response): 83 s on 16 vCPUs (AMD EPYC).", "pydefect, finite-size charge corrections, 11 runs: 2 to 3 s each on 4 vCPUs (AMD EPYC), summing to 29 s.", "Its runs, timed or not, include those on the perfect crystal, and any on an element, but not those behind its hull of competing phases."]}}